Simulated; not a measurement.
{"formula": "KZn2(HPO4)(PO4)", "space_group": "P-1", "property": "band gap", "method": {"name": "HSE06, without phonons or spin–orbit coupling, but for the values that name the coupling", "program": "dft"}, "notes": ["HSE06's band edges were sought on its k-mesh, at points where the ground state's bands lie at or near their edges, and where its own levels pointed to a narrower gap. So a place that symmetry doesn't fix is usually taken from those bands, and is only rough.", "Coordinates of k are in the reciprocal axes of the conventional cell."], "values": {"band_gap_eV": 6.02, "gap_type": "indirect", "valence_top_at": "near k = (0.35, −0.34, 0.33)", "conduction_bottom_at": "Γ", "least_direct_gap_eV": 6.09, "least_direct_gap_at": "Γ", "band_gap_with_spin_orbit_eV": 6.02}, "structure": {"cell": {"a": 5.2, "b": 8.848, "c": 9.453, "alpha": 97.1, "beta": 101.8, "gamma": 107.02}, "sites": [["K", "2i", 0.0939, 0.3026, 0.3201], ["Zn", "2i", 0.1858, 0.8868, 0.109], ["Zn", "2i", 0.2752, 0.3843, 0.7643], ["H", "2i", 0.4645, 0.9237, 0.606], ["P", "2i", 0.3514, 0.7503, 0.3961], ["P", "2i", 0.4126, 0.2452, 0.0532], ["O", "2i", 0.0871, 0.6073, 0.3299], ["O", "2i", 0.2134, 0.2332, 0.8991], ["O", "2i", 0.2451, 0.1129, 0.1211], ["O", "2i", 0.3142, 0.7758, 0.9657], ["O", "2i", 0.3471, 0.8095, 0.5606], ["O", "2i", 0.3599, 0.8921, 0.3161], ["O", "2i", 0.3913, 0.3006, 0.5967], ["O", "2i", 0.464, 0.4067, 0.1514]], "relaxed_in": "r²SCAN", "starting_structure": "a measured one from the Crystallography Open Database"}, "ground_state": {"method": "r²SCAN", "program": "dft", "energy_above_hull_meV_per_atom": 0, "band_gap_eV": 4.7, "magnetic_order": "none"}, "notes_on_the_results": {"notes": ["Spin–orbit coupling doesn't change the gap in r²SCAN on this structure, and so is taken not to change HSE06's."], "on_the_method": {"known_error": "In our tests on 19 crystals other than halides to which it gave over 6 eV, HSE06 missed the measured gap, mostly an edge of absorption, by 0.65 eV on average, and was usually too narrow."}}, "run_times": {"this_property": ["HSE06 single point with band energies (28 atoms, 16 k-points, bands at 5 k-points): 32 s on 16 vCPUs (AMD EPYC).", "r²SCAN+SOC single point with band energies (28 atoms, 24 k-points, with a search for the band edges over many further k-points): 30 s on 16 vCPUs (AMD EPYC).", "Together these used 17 vCPU-minutes.", "Of these, the runs added for a study of the band edges with spin–orbit coupling (methods run: r²SCAN+SOC) used 8.0 vCPU-minutes.", "A calculation may also rest on runs that weren't added for it."]}}